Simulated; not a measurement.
{"formula": "La3Y2In3", "space_group": "Immm", "property": "electric field gradients and quadrupole couplings", "method": {"name": "r²SCAN", "program": "dft", "known_error": "In our tests on 74 crystals, 83 quadrupole couplings of various elements lay typically 10% from the measured ones, and within 25% four times in five, though small ones can be far off."}, "notes": ["The gradients are for atoms at rest. Vzz is the tensor's principal value of largest size. A coupling is the size of eQVzz/h, for the isotope's tabulated quadrupole moment Q (Stone, IAEA, INDC(NDS)-0833, 2021). A site's number counts its element's sites in the structure's order.", "Spin–orbit coupling is left out, which can move the gradients at and beside In. In our tests it moved some heavy elements' by next to nothing, and Bi's in Bi₂Se₃ by over half."], "caution": "Some of these results are doubtful; see the notes after them.", "structure": {"cell": {"a": 3.932, "b": 5.597, "c": 23.033}, "sites": [["La", "2a", 0, 0, 0], ["La", "4j", 0.5, 0, 0.3791], ["Y", "4i", 0, 0, 0.2343], ["In", "2c", 0.5, 0.5, 0], ["In", "4j", 0.5, 0, 0.1262]], "relaxed_in": "r²SCAN", "starting_structure": "a calculated one from the Alexandria database"}, "values": {"sites": {"La1": {"Vzz_1e21_V_per_m2": 1.52, "asymmetry": 0.13, "isotope": "139La", "quadrupole_coupling_size_MHz": 7.59, "highest_NQR_line_MHz": 1.62}, "La2": {"Vzz_1e21_V_per_m2": 3.59, "asymmetry": 0.25, "isotope": "139La", "quadrupole_coupling_size_MHz": 17.9, "highest_NQR_line_MHz": 3.8}, "Y": {"Vzz_1e21_V_per_m2": 5.15, "asymmetry": 0.48}, "In1": {"Vzz_1e21_V_per_m2": 3.5, "asymmetry": 0.62, "Vzz_axis": "along a", "isotope": "115In", "quadrupole_coupling_size_MHz": 65.3, "highest_NQR_line_MHz": 10.5}, "In2": {"Vzz_1e21_V_per_m2": -2.47, "asymmetry": 0.5, "Vzz_axis": "along b", "isotope": "115In", "quadrupole_coupling_size_MHz": 46.1, "highest_NQR_line_MHz": 7.53}}}, "ground_state": {"method": "r²SCAN", "program": "dft", "energy_above_hull_meV_per_atom": 85, "magnetic_order": "none"}, "notes_on_the_results": {"notes": ["By Löwdin's projections, In1's p orbital along the axis of Vzz holds 0.69 electrons, and the two across it 0.74 each on average; In2's p orbital along the axis of Vzz holds 0.80 electrons, and the two across it 0.77 each on average. These counts move charge from anions to cations, so they compare only between sites with like neighbours, and to about 0.03 electron. In our tests an imbalance of under 0.2 electron followed the gradient poorly.", "At La1, La2 and Y, a coarser mesh of k-points may change the gradient by up to a quarter, or by 0.04 × 10²¹ V/m² where it is small."]}, "run_times": {"this_property": ["r²SCAN single point with electric field gradients, 2 runs (8 atoms): 13 s (768 k-points) and 21 s (1,728 k-points) on 16 vCPUs (AMD EPYC).", "r²SCAN single point (8 atoms, 400 k-points): 31 s on 4 vCPUs (AMD EPYC).", "Together these used 11 vCPU-minutes."]}}